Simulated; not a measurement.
{"title": "Zn dissolved in ZrN", "series": ["Guests in ZrN, between the sites", "Guests in ZrN, on the N site", "Guests in ZrN, on the Zr site", "Zn in conducting nitrides, between the sites", "Zn in conducting nitrides, on a metal's site", "Zn in conducting nitrides, on a non-metal's site"], "method": "Plane-wave PAW DFT in our DFT code, in a neutral periodic cell of the ideal crystal, of fixed size, at 0 K, with no zero-point energy or spin–orbit coupling. The learned potential PET-OMat-S 1.0 proposed starting structures, and gives none of the values. r²SCAN relaxed them with quicker settings: a 2×2×2 k-mesh, a smearing of 0.2 eV, coarser grids, larger cores for a host's late metals, and plane waves that fade out around 390 eV. r²SCAN's energies are single points at those structures, on a 6×6×6 mesh (interpolated from a coarser one) with that cutoff at 510 eV and a search for lower electronic and magnetic states, and are extrapolated from a smearing of 0.1 eV to none. PBEsol, RPBE and optB86b-vdW gave single points on the coarse mesh, with spin only where r²SCAN has moments and with those structures stretched to each one's own lattice, and take r²SCAN's correction for the mesh.", "definitions": "A solution energy is that of putting one guest atom in the crystal, and is positive where that costs energy. The guest comes from hexagonal close-packed Zn. A removed host atom goes to a reservoir at either of two limits. Each is where the host meets that pure element (hexagonal close-packed Zr; N₂ gas) or, if that comes first, where the other element's vacancies cost nothing. Each method has its own limits, which are named as in r²SCAN. These are outer bounds, which ignore antisites, the host's other compounds and any that the guest would form. A relaxation volume is by how much the defect would swell a free crystal, from the cell's pressure. The strain energy is roughly what that swelling would take off the solution energy, and hasn't been taken off. A route's highest saddle includes the making of any vacancy, and so is its activation energy in equilibrium, along its easiest direction. Routes and sites that aren't listed aren't compared, and may be lower.", "known_errors": "These solution energies haven't been checked against measurements. Interstitials' barriers in compounds haven't been checked against measurements. In compounds, activation energies were on average 51% off the measured ones, and 9 of 10 were too high. That misses our mark for the values. In tests, a final mesh 1.6 times as dense moved 9 solution energies by 0.03 eV on average (0.9% of their size, and 0.06 eV at most). Cells of twice the size moved 15 solution energies by 0.05 eV on average (1.4% of their size, and 0.19 eV at most). VASP in our DFT code's place moved 9 solution energies by 0.01 eV on average (0.3% of their size, and 0.03 eV at most).", "host": {"name": "ZrN", "structure": "rock salt", "space_group": "Fm-3m (225)", "r²SCAN lattice constants, Å": [4.586, 4.586, 4.586], "r²SCAN bulk modulus, GPa": 262, "supercell": "128 sites, at least 12.97 Å from their images", "formation energy, eV per atom": {"r²SCAN": -1.94, "PBEsol": -1.94, "RPBE": -1.54, "optB86b-vdW": -1.95}, "r²SCAN mean Bader charges, e": {"Zr": 1.98, "N": -1.98}, "r²SCAN chemical potentials, in eV from the pure elements'": {"Zr-rich (where N vacancies cost nothing)": {"Zr": -0.4, "N": -3.48}, "N-rich (where Zr vacancies cost nothing)": {"Zr": -2.62, "N": -1.26}}}, "sites": {"on the Zr site": {"solution energy, eV": {"against pure Zr": {"r²SCAN": 3.7, "PBEsol": 4.07, "RPBE": 3.64, "optB86b-vdW": 3.94}, "Zr-rich (where N vacancies cost nothing)": {"r²SCAN": 3.29, "PBEsol": 3.6, "RPBE": 3.19, "optB86b-vdW": 3.55}, "N-rich (where Zr vacancies cost nothing)": {"r²SCAN": 1.08, "PBEsol": 0.63, "RPBE": 1.22, "optB86b-vdW": 0.73}}, "agreement": "r²SCAN, PBEsol, RPBE and optB86b-vdW put its value against pure Zr from 3.64 to 4.07 eV, a spread of 12% of r²SCAN's value.", "in r²SCAN": {"guest's nearest atoms' distances, Å": {"N": [2.28, 2.28, 2.28, 2.28, 2.28, 2.28]}, "guest's Bader charge, e": 1.16, "guest's Bader volume, Å³": 9.4, "guest's moment, μB": 0.0, "relaxation volume, Å³": -2.6, "those distances in the perfect crystal, Å": {"N": [2.29, 2.29, 2.29, 2.29, 2.29, 2.29]}, "guest's distance from the site, Å": 0.0, "largest move of a host atom, Å": 0.04, "strain energy of the fixed cell, eV": 0.0, "atoms around the guest (x y z from it, Å)": "N 0.00 -2.28 0.00; N -2.28 0.00 0.00; N 0.00 0.00 -2.28; N 0.00 0.00 2.28; N 2.28 0.00 0.00; N 0.00 2.28 0.00; Zr 0.00 -2.28 2.28; Zr 2.28 -2.28 0.00; Zr -2.28 0.00 2.28; Zr -2.28 2.28 0.00; Zr 0.00 2.28 -2.28; Zr 2.28 0.00 -2.28; Zr -2.28 -2.28 0.00; Zr 0.00 -2.28 -2.28; Zr -2.28 0.00 -2.28; Zr 2.28 2.28 0.00; Zr 0.00 2.28 2.28; Zr 2.28 0.00 2.28"}}, "on the N site": {"solution energy, eV": {"against pure N": {"r²SCAN": 6.64, "PBEsol": 6.63, "RPBE": 5.93, "optB86b-vdW": 6.62}, "Zr-rich (where N vacancies cost nothing)": {"r²SCAN": 3.16, "PBEsol": 3.23, "RPBE": 3.3, "optB86b-vdW": 3.11}, "N-rich (where Zr vacancies cost nothing)": {"r²SCAN": 5.38, "PBEsol": 6.21, "RPBE": 5.27, "optB86b-vdW": 5.93}}, "agreement": "r²SCAN, PBEsol, RPBE and optB86b-vdW put its value against pure N from 5.93 to 6.64 eV, a spread of 11% of r²SCAN's value.", "in r²SCAN": {"guest's nearest atoms' distances, Å": {"Zr": [2.44, 2.44, 2.44, 2.44, 2.44, 2.44]}, "guest's Bader charge, e": -1.6, "guest's Bader volume, Å³": 17.8, "guest's moment, μB": 0.0, "relaxation volume, Å³": 12.9, "those distances in the perfect crystal, Å": {"Zr": [2.29, 2.29, 2.29, 2.29, 2.29, 2.29]}, "guest's distance from the site, Å": 0.0, "largest move of a host atom, Å": 0.15, "strain energy of the fixed cell, eV": 0.09, "atoms around the guest (x y z from it, Å)": "Zr -2.44 0.00 0.00; Zr 2.44 0.00 0.00; Zr 0.00 2.44 0.00; Zr 0.00 0.00 -2.44; Zr 0.00 -2.44 0.00; Zr 0.00 0.00 2.44; N 2.32 2.32 0.00; N -2.32 0.00 -2.32; N 0.00 2.32 2.32; N 2.32 0.00 2.32; N 0.00 -2.32 -2.32; N -2.32 -2.32 0.00; N -2.32 2.32 0.00; N 2.32 0.00 -2.32; N 0.00 -2.32 2.32; N 0.00 2.32 -2.32; N -2.32 0.00 2.32; N 2.32 -2.32 0.00"}}, "added, as an interstitial": {"solution energy, eV": {"r²SCAN": 7.92, "PBEsol": 8.12, "RPBE": 7.77, "optB86b-vdW": 8.0}, "agreement": "r²SCAN, PBEsol, RPBE and optB86b-vdW put it from 7.77 to 8.12 eV, a spread of 4% of r²SCAN's value.", "in r²SCAN": {"form": "The guest is on a site of N, 0.09 Å from its centre. An atom of N lies off the sites, 1.86 Å from the guest.", "guest's nearest atoms' distances, Å": {"N": [1.86]}, "guest's Bader charge, e": -0.99, "guest's Bader volume, Å³": 15.6, "guest's moment, μB": 0.0, "relaxation volume, Å³": 22.4, "atoms around the guest (x y z from it, Å)": "N 1.07 -1.08 -1.07; Zr -2.43 -0.05 -0.05; Zr 0.05 -0.05 2.43; Zr 0.05 2.43 -0.05; Zr 0.02 -0.02 -2.51; Zr 0.02 -2.51 -0.03; Zr 2.51 -0.02 -0.02; N -2.27 -0.05 2.27; N -2.27 2.27 -0.05; N 0.05 2.27 2.27; N 2.39 -0.06 2.27; N 2.39 2.27 -0.06; N 0.05 -2.39 2.27; N -2.27 -2.39 -0.05; N -2.27 -0.05 -2.39; N 0.05 2.27 -2.39", "strain energy of the fixed cell, eV": 0.27}}}, "compared": {"Zr-rich (where N vacancies cost nothing)": {"lowest of these sites": {"r²SCAN": "N site", "PBEsol": "N site", "RPBE": "Zr site", "optB86b-vdW": "N site"}, "each route's highest saddle over the guest on its lowest site, or in a pair with a vacancy where that lies lower, eV": {"as an interstitial": {"r²SCAN": 6.98, "PBEsol": 6.87, "RPBE": 6.56, "optB86b-vdW": 6.95}, "by N vacancies": {"r²SCAN": 3.13, "PBEsol": 3.06, "RPBE": 2.85, "optB86b-vdW": 3.09}}, "such a pair's depth under the lowest site, with its vacancy paid for and with no clusters, eV": {"on N sites": {"r²SCAN": 0.17, "PBEsol": 0.15, "RPBE": 0.03, "optB86b-vdW": 0.16}}, "lowest of these routes": {"r²SCAN": "by N vacancies", "PBEsol": "by N vacancies", "RPBE": "by N vacancies", "optB86b-vdW": "by N vacancies"}}, "N-rich (where Zr vacancies cost nothing)": {"lowest of these sites": {"r²SCAN": "Zr site", "PBEsol": "Zr site", "RPBE": "Zr site", "optB86b-vdW": "Zr site"}, "each route's highest saddle over the guest on its lowest site, eV": {"as an interstitial": {"r²SCAN": 8.9, "PBEsol": 9.32, "RPBE": 8.5, "optB86b-vdW": 9.17}, "by N vacancies": {"r²SCAN": 9.48, "PBEsol": 11.46, "RPBE": 8.72, "optB86b-vdW": 10.95}}, "lowest of these routes": {"r²SCAN": "as an interstitial", "PBEsol": "as an interstitial", "RPBE": "as an interstitial", "optB86b-vdW": "as an interstitial"}}}, "run_times": ["r²SCAN relaxation of the perfect supercell, in our DFT code (128 atoms): 57 s on 16 vCPUs (AMD EPYC).", "r²SCAN single points at the full cutoff, on the fine mesh with a search for lower electronic states, and on the coarse mesh, in our DFT code, 6 runs (128 to 129 atoms): 853 to 3,003 s each on 16 vCPUs (AMD EPYC, Intel Xeon).", "single points in PBEsol, RPBE, optB86b-vdW, in our DFT code, 4 runs (128 to 129 atoms): 121 to 975 s each on 8 vCPUs (AMD EPYC, Intel Xeon).", "relaxations of a reference crystal or molecule in each functional, in our DFT code, 8 runs (2 atoms): 6 to 15 s each on 8 vCPUs (AMD EPYC).", "a search for single sites' forms with the learned potential PET-OMat-S 1.0, which only proposes structures, 2 runs (128 atoms): 110 to 155 s each on 4 vCPUs (AMD EPYC).", "r²SCAN relaxations of one site, in our DFT code, 2 runs (128 atoms): 99 to 189 s each on 8 vCPUs (AMD EPYC).", "a search for forms and paths with the learned potential PET-OMat-S 1.0, which only proposes structures (129 atoms): 714 s on 8 vCPUs (AMD EPYC).", "a stretch of the search for the lowest path, which is many r²SCAN relaxations and elastic bands, in our DFT code (129 atoms): 1,273 s on 16 vCPUs (AMD EPYC)."]}